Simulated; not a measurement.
{"formula": "Cs4Mn2PdF12", "space_group": "I4_1/amd", "property": "magnetocrystalline anisotropy and orbital moments", "method": {"name": "r²SCAN with spin–orbit coupling, in the projected form, by second variation, without the spins' canting", "program": "dft", "known_error": "Our tests hardly cover such a crystal, and so don't give its error. r²SCAN has no unique form for spins that can tilt. On 60 random magnets with small cells, in the DFT code but with older PAW data and coarser k-meshes, the spin–orbit part in its multicollinear form, which we trust less, differed from the projected form's by a median of 21%, and had the other sign for 6."}, "notes": ["Spin–orbit coupling is added to the collinear state by second variation. In r²SCAN the spin moments within atomic spheres are Mn ±3.18 μB. This calculation leaves out the U, so its moments and gap differ from the ground state's. Without spin–orbit coupling, and on a rough k-mesh, the gap is about 1.7 eV.", "The anisotropy is for 0 K, and includes the dipolar energy. We haven't tested the orbital moments against measurements.", "The remaining notes are on the crystal's structure and ground state.", "In our tests on five chlorides and bromides, the gap in r²SCAN with a U was up to 1.5 eV too narrow. We have tested no fluoride, whose gap may be several eV too narrow.", "r²SCAN+U can choose the wrong magnetic order, or give one to a crystal that really has none."], "caution": "Some of these results are doubtful; see the notes after them.", "values": {"anisotropy_constant_MJ_per_m3": -0.17, "anisotropy_energy_meV_per_magnetic_atom": -0.19, "easy_plane_at_right_angles_to": "c", "direction_is_clear_of_the_known_error": null, "orbital_moments_μB": {"spins along c": {"Mn": -0.004}, "spins along a": {"Mn": -0.013}}}, "structure": {"origin_choice": 2, "cell": {"a": 8.566, "c": 19.198}, "sites": [["Cs", "16f", 0.2581, 0, 0], ["Mn", "8e", 0, 0.25, 0.1231], ["Pd", "4a", 0, 0.75, 0.125], ["F", "8e", 0, 0.25, 0.0269], ["F", "8e", 0, 0.25, 0.2193], ["F", "16h", 0, 0.016, 0.8756], ["F", "16h", 0, 0.0368, 0.6269]], "relaxed_in": "r²SCAN+U (U = 1.7 eV on Mn)", "starting_structure": "a measured one from the Crystallography Open Database"}, "ground_state": {"method": "r²SCAN+U", "program": "dft", "energy_above_hull_meV_per_atom": 25, "magnetic_order": "antiferromagnetic"}, "notes_on_the_results": {"notes": ["In the calculated order, spins are opposed in all of the Mn–Mn pairs at 6.06 Å and in all at 6.38 Å. The real crystal's pattern can be another.", "These values may be far off, even in sign, since it is an insulator whose Mn has 4 of one spin's d orbitals, and none of the other's, over 80% full.", "The spins come out lying in the plane at right angles to c. Along c they cost 0.189 meV per magnetic atom more, so K = −0.172 MJ/m³. In our tests on insulators semilocal functionals have missed by as much as this K, so which direction is easiest is in some doubt.", "In meV per magnetic atom, the energy along a less that along c is made of −0.199 from spin–orbit coupling in second variation and +0.010 from the dipolar fields between the atoms (without a sample's shape). Half the change in each element's spin–orbit energy is Cs +0.002, Mn −0.264, Pd +0.046, F +0.012. That splits what two elements cause together equally between them, and would add up to the first part if second order were exact.", "Orbital moments are means over a site's atoms, projected on orthogonalised (Löwdin) atomic orbitals, in second variation, and positive where parallel to the atom's spin.", "The dipolar part is summed over the spin density of the run without spin–orbit coupling. It leaves out each atom's field on itself, taking an atom to be all the points that lie nearest to it. With touching spheres as the atoms, it would be −0.006 meV per magnetic atom, in place of +0.010.", "In its projected form, r²SCAN sees the spin density only along the direction that is being tested, so a tilt of the spins away from that direction has no exchange field. Symmetry lets the spins cant when they lie along some of these directions. The projected form leaves out the energy of that canting, which can exceed the whole anisotropy, and reverse its sign. Second variation in the multicollinear form, which includes canting but can also give an ion a false anisotropy, above all one of spin ½, would make the whole energy along a less that along c −0.114 meV per magnetic atom, in place of −0.189.", "The finest k-mesh has 128 points, with a smearing of 0.05 eV. The directions are compared by their free energies at that smearing. The PAW data and the cutoff, of 627 eV, are the defaults of the DFT code."]}, "run_times": {"this_property": ["r²SCAN single point (38 atoms, 16 k-points, spin-polarised): 60 s on 8 vCPUs (Intel Xeon).", "NumPy and SciPy, dipolar sum over the spin density: 70 s on 8 vCPUs (Intel Xeon).", "r²SCAN single point with force-theorem magnetic anisotropy, continued from the converged state, 3 runs (38 atoms, 16 k-points, spin-polarised): from 2.4 min to 9.7 min (128-point k-mesh for the non-self-consistent bands) on 8 vCPUs (Intel Xeon), summing to 19 min.", "Together these used 2.8 vCPU-hours."]}}